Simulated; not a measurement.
{"formula": "RbZr2(PO4)3", "space_group": "R-3c", "property": "point defect", "of": {"defect": "F on O's site", "site": ["O", "36f", 0.0548, 0.2143, 0.2009]}, "method": {"name": "HSE06 supercell at one k-point, with the atoms held where r²SCAN left them after a search in PBEsol, and corrected for its size", "program": "VASP 6.6.1, with our DFT code for the band gap and the permittivities, and pydefect 0.10.1 for the correction"}, "notes": ["Charges from +1 to −1 were calculated, in a supercell of 108 atoms whose images lie 9.6 Å apart. There, at one mean-value k-point, away from Γ, VASP relaxed twelve defect structures with PBEsol, and then, with r²SCAN, the best at each charge that the defect held. A relaxation stops, often at its first step in the second functional, once it is predicted to gain under 4 meV more in the first or 8 meV in the second, and that gain is counted. One that runs out of steps may have up to 50 meV left. The size correction (after Kumagai and Oba) uses a static permittivity of 9.5 to 9.7 by axis. Of two sites it is on the one that is lowest at a charge of +1, by 0.02 eV in PBEsol. Its other charges were started only there, and on another site its levels may differ.", "Only the nearest neighbours are listed, so longer bonds may be left out.", "The remaining notes are on the crystal's structure and ground state.", "The gap in r²SCAN is typically 20 to 30% too narrow, by our tests."], "caution": "Some of these results are doubtful; see the notes after them.", "structure": {"cell": {"a": 8.707, "c": 24.529}, "sites": [["Rb", "6b", 0, 0, 0], ["Zr", "12c", 0, 0, 0.1511], ["P", "18e", 0.2848, 0, 0.25], ["O", "36f", 0.0262, 0.2017, 0.9004], ["O", "36f", 0.0548, 0.2143, 0.2009]], "relaxed_in": "r²SCAN", "starting_structure": "a calculated one from the Materials Cloud three-dimensional crystals database, as copied in the data set Massive Atomic Diversity"}, "values": {"host_band_gap_eV": 6.33, "stable_charges": [1, -1], "transition_levels": [{"charges": "+1/-1", "above_valence_band_eV": 4.36, "below_conduction_band_eV": 1.97}]}, "ground_state": {"method": "r²SCAN", "program": "our DFT code", "energy_above_hull_meV_per_atom": 0, "magnetic_order": "none"}, "notes_on_the_results": {"notes": ["VASP then ran HSE06 on three of the defect's structures and on the perfect cell, with the atoms held. Those are the states that were stable in r²SCAN or might become so, and the hybrid hasn't tested any other charge. The valence-band top is the perfect cell's highest level, moved by r²SCAN's step from its k-point to the true top, and the gap of 6.3 eV is HSE06's by our DFT code.", "As the Fermi level rises through the gap, the defect's charge goes from +1 to −1. (+1/−1) lies 4.36 eV above the valence-band top and 1.97 eV below the conduction-band bottom. It takes more than one electron at once (negative U), and there the charge 0 lies 0.66 eV higher.", "Counting from the valence-band top, the study from r²SCAN's energies, in the same gap, has (+1/−1) at 4.27 eV.", "At a charge of +1, it has 1 P at 1.63 Å and 1 Zr at 2.33 Å, where O had 1 P at 1.53 Å and 1 Zr at 2.08 Å. At a charge of −1, it has 1 Zr at 1.94 Å and 1 Rb at 2.81 Å, where O had 1 P at 1.53 Å and 1 Zr at 2.08 Å (of which 1 P is now 3.16 Å away), and lies 0.5 Å off the site, and one P atom has moved 1.2 Å away from the defect's site.", "HSE06 often makes so wide a gap too narrow, by a few tenths of an eV or, in the widest, by over 2 eV, so levels may lie further from one edge or both than is given, and one just inside the true gap may be missed."], "on_the_method": {"known_error": "Twenty donors' levels were 0.13 eV from measured ones on average, but the eight deeper than 0.1 eV were 0.3 off and the worst 1.2."}}, "run_times": {"this_property": ["Our DFT code, r²SCAN single point (36 atoms, 25 k-points): 17 s on 4 vCPUs (Intel Xeon).", "Our DFT code, HSE06 single point with band energies (36 atoms, 16 k-points, bands at 2 k-points): 89 s on 16 vCPUs (AMD EPYC).", "Our DFT code, r²SCAN single point with band energies (36 atoms, 50 k-points, bands at 4 k-points): 13 s on 16 vCPUs (Intel Xeon).", "Our DFT code, r²SCAN DFPT Γ-point phonons, permittivity and Born charges with their ground state (36 atoms, 25 k-points, further k-points of its own for the field's response): 81 s on 16 vCPUs (AMD EPYC).", "pydefect, finite-size charge corrections, 13 runs: 2 to 4 s each on 4 vCPUs, summing to 36 s.", "Its runs, timed or not, include those on the perfect crystal, and the semilocal search for the defect's structures."]}}